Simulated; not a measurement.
{"formula": "C8H16Cl2N4O2", "space_group": "P2_1", "property": "electric field gradients and quadrupole couplings", "method": {"name": "r²SCAN+rVV10", "program": "dft", "known_error": "In our tests on 74 crystals, 83 quadrupole couplings of various elements lay typically 10% from the measured ones, and within 25% four times in five, though small ones can be far off."}, "notes": ["The gradients are for atoms at rest. Vzz is the tensor's principal value of largest size. A coupling is the size of eQVzz/h, for the isotope's tabulated quadrupole moment Q (Stone, IAEA, INDC(NDS)-0833, 2021). A site's number counts its element's sites in the structure's order.", "Our tests had no ²H, and no ¹⁴N in a molecule. Where water or a CH₃, NH₃ or NH₄ group turns, a measured coupling is an average, and can be far smaller.", "The remaining notes are on the crystal's structure and ground state.", "In a crystal of molecules, the gap in r²SCAN+rVV10 was typically 35 to 45% narrower than by G₀W₀ in our tests."], "caution": "Some of these results are doubtful; see the notes after them.", "values": {"sites": {"C1": {"Vzz_1e21_V_per_m2": 3.98, "asymmetry": 0.45}, "C2": {"Vzz_1e21_V_per_m2": 3.61, "asymmetry": 0.34}, "C3": {"Vzz_1e21_V_per_m2": 3.81, "asymmetry": 0.2}, "C4": {"Vzz_1e21_V_per_m2": -2.77, "asymmetry": 0.02}, "C5": {"Vzz_1e21_V_per_m2": 3.87, "asymmetry": 0.3}, "C6": {"Vzz_1e21_V_per_m2": -2.37, "asymmetry": 0.07}, "C7": {"Vzz_1e21_V_per_m2": 3.12, "asymmetry": 0.54}, "C8": {"Vzz_1e21_V_per_m2": 3.88, "asymmetry": 0.59}, "H1": {"Vzz_1e21_V_per_m2": 2.61, "asymmetry": 0.08, "isotope": "2H", "quadrupole_coupling_size_MHz": 0.18, "highest_NQR_line_MHz": 0.139}, "H2": {"Vzz_1e21_V_per_m2": 2.7, "asymmetry": 0.07, "isotope": "2H", "quadrupole_coupling_size_MHz": 0.187, "highest_NQR_line_MHz": 0.143}, "H3": {"Vzz_1e21_V_per_m2": 2.18, "asymmetry": 0.14, "isotope": "2H", "quadrupole_coupling_size_MHz": 0.151, "highest_NQR_line_MHz": 0.118}, "H4": {"Vzz_1e21_V_per_m2": 3.97, "asymmetry": 0.11, "isotope": "2H", "quadrupole_coupling_size_MHz": 0.274, "highest_NQR_line_MHz": 0.214}, "H5": {"Vzz_1e21_V_per_m2": 2.75, "asymmetry": 0.06, "isotope": "2H", "quadrupole_coupling_size_MHz": 0.19, "highest_NQR_line_MHz": 0.145}, "H6": {"Vzz_1e21_V_per_m2": 2.16, "asymmetry": 0.04, "isotope": "2H", "quadrupole_coupling_size_MHz": 0.149, "highest_NQR_line_MHz": 0.114}, "H7": {"Vzz_1e21_V_per_m2": 2.45, "asymmetry": 0.03, "isotope": "2H", "quadrupole_coupling_size_MHz": 0.169, "highest_NQR_line_MHz": 0.128}, "H8": {"Vzz_1e21_V_per_m2": 2.64, "asymmetry": 0.08, "isotope": "2H", "quadrupole_coupling_size_MHz": 0.182, "highest_NQR_line_MHz": 0.14}, "H9": {"Vzz_1e21_V_per_m2": 2.71, "asymmetry": 0.09, "isotope": "2H", "quadrupole_coupling_size_MHz": 0.187, "highest_NQR_line_MHz": 0.145}, "H10": {"Vzz_1e21_V_per_m2": 2.68, "asymmetry": 0.07, "isotope": "2H", "quadrupole_coupling_size_MHz": 0.185, "highest_NQR_line_MHz": 0.142}, "H11": {"Vzz_1e21_V_per_m2": 2.59, "asymmetry": 0.07, "isotope": "2H", "quadrupole_coupling_size_MHz": 0.179, "highest_NQR_line_MHz": 0.138}, "H12": {"Vzz_1e21_V_per_m2": 2.38, "asymmetry": 0.08, "isotope": "2H", "quadrupole_coupling_size_MHz": 0.164, "highest_NQR_line_MHz": 0.126}, "H13": {"Vzz_1e21_V_per_m2": 2.68, "asymmetry": 0.04, "isotope": "2H", "quadrupole_coupling_size_MHz": 0.185, "highest_NQR_line_MHz": 0.141}, "H14": {"Vzz_1e21_V_per_m2": 2.75, "asymmetry": 0.04, "isotope": "2H", "quadrupole_coupling_size_MHz": 0.19, "highest_NQR_line_MHz": 0.144}, "H15": {"Vzz_1e21_V_per_m2": 2.69, "asymmetry": 0.07, "isotope": "2H", "quadrupole_coupling_size_MHz": 0.186, "highest_NQR_line_MHz": 0.143}, "H16": {"Vzz_1e21_V_per_m2": 2.76, "asymmetry": 0.05, "isotope": "2H", "quadrupole_coupling_size_MHz": 0.191, "highest_NQR_line_MHz": 0.146}, "O1": {"Vzz_1e21_V_per_m2": -17.2, "asymmetry": 0.89, "isotope": "17O", "quadrupole_coupling_size_MHz": 10.6, "highest_NQR_line_MHz": 2.86}, "O2": {"Vzz_1e21_V_per_m2": -19.9, "asymmetry": 0.85, "isotope": "17O", "quadrupole_coupling_size_MHz": 12.3, "highest_NQR_line_MHz": 3.34}, "N1": {"Vzz_1e21_V_per_m2": 7.78, "asymmetry": 0.94, "isotope": "14N", "quadrupole_coupling_size_MHz": 3.84, "highest_NQR_line_MHz": 3.79}, "N2": {"Vzz_1e21_V_per_m2": 4.86, "asymmetry": 0.08, "isotope": "14N", "quadrupole_coupling_size_MHz": 2.4, "highest_NQR_line_MHz": 1.85}, "N3": {"Vzz_1e21_V_per_m2": 3.27, "asymmetry": 0.96, "isotope": "14N", "quadrupole_coupling_size_MHz": 1.61, "highest_NQR_line_MHz": 1.6}, "N4": {"Vzz_1e21_V_per_m2": -4.8, "asymmetry": 0.84, "isotope": "14N", "quadrupole_coupling_size_MHz": 2.37, "highest_NQR_line_MHz": 2.28}, "Cl1": {"Vzz_1e21_V_per_m2": 2.96, "asymmetry": 0.37, "Vzz_axis": "towards a neighbouring H", "isotope": "35Cl", "quadrupole_coupling_size_MHz": 5.85, "highest_NQR_line_MHz": 2.99}, "Cl2": {"Vzz_1e21_V_per_m2": 3.26, "asymmetry": 0.43, "Vzz_axis": "towards a neighbouring H", "isotope": "35Cl", "quadrupole_coupling_size_MHz": 6.44, "highest_NQR_line_MHz": 3.32}}}, "structure": {"cell": {"a": 6.748, "b": 6.519, "c": 13.076, "beta": 92.42}, "sites": [["C", "2a", 0.0634, 0.0112, 0.3071], ["C", "2a", 0.2283, 0.1102, 0.2497], ["C", "2a", 0.3078, 0.0342, 0.6718], ["C", "2a", 0.3388, 0.0582, 0.9889], ["C", "2a", 0.385, 0.0153, 0.4052], ["C", "2a", 0.3997, 0.0688, 0.0906], ["C", "2a", 0.4135, 1, 0.2914], ["C", "2a", 0.4032, 0.5527, 0.8524], ["H", "2a", 0.0121, 0.8686, 0.2711], ["H", "2a", 0.0614, 0.6115, 0.6794], ["H", "2a", 0.0313, 0.0705, 0.9273], ["H", "2a", 0.0503, 0.0248, 0.7358], ["H", "2a", 0.0964, 0.0275, 0.468], ["H", "2a", 0.1588, 0.8008, 0.4212], ["H", "2a", 0.24, 0.2746, 0.2662], ["H", "2a", 0.2811, 0.1737, 0.626], ["H", "2a", 0.2801, 0.8997, 0.623], ["H", "2a", 0.2979, 0.6623, 0.8817], ["H", "2a", 0.3438, 0.3978, 0.8635], ["H", "2a", 0.4044, 0.8386, 0.2672], ["H", "2a", 0.4055, 0.1719, 0.4327], ["H", "2a", 0.4221, 0.0431, 0.9206], ["H", "2a", 0.4624, 0.0303, 0.6995], ["H", "2a", 0.4732, 0.9088, 0.452], ["O", "2a", 0.1888, 0.0306, 0.7589], ["O", "2a", 0.4157, 0.5929, 0.7453], ["N", "2a", 0.0694, 0.0899, 0.0796], ["N", "2a", 0.1392, 0.0716, 0.9881], ["N", "2a", 0.1691, 0.9599, 0.4087], ["N", "2a", 0.2287, 0.0858, 0.1404], ["Cl", "2a", 0.1636, 0.4976, 0.4378], ["Cl", "2a", 0.2356, 0.5832, 0.1411]], "relaxed_in": "r²SCAN+rVV10", "starting_structure": "a measured one from the Crystallography Open Database"}, "ground_state": {"method": "r²SCAN+rVV10", "program": "dft", "energy_above_hull_meV_per_atom": 264, "magnetic_order": "none"}, "notes_on_the_results": {"notes": ["By Löwdin's projections, Cl1's p orbital along the axis of Vzz holds 1.85 electrons, and the two across it 1.92 each on average; Cl2's p orbital along the axis of Vzz holds 1.85 electrons, and the two across it 1.94 each on average. These counts move charge from anions to cations, so they compare only between sites with like neighbours, and to about 0.03 electron. In our tests an imbalance of under 0.2 electron followed the gradient poorly.", "Where the asymmetry is near 1, Vzz's sign and axis say little."]}, "run_times": {"this_property": ["r²SCAN+rVV10 single point with electric field gradients (64 atoms, 64 k-points): 28 s on 16 vCPUs (AMD EPYC).", "r²SCAN+rVV10 single point (64 atoms, 64 k-points): 36 s on 16 vCPUs (AMD EPYC).", "Together these used 17 vCPU-minutes."]}}